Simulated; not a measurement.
{"formula": "La2PdZrS5", "space_group": "Cmc2_1", "property": "orbital make-up of the electronic states", "method": {"name": "r²SCAN, with Löwdin's projections of the states", "program": "our DFT code", "known_error": "In our tests on 61 crystals, our DFT code and VASP agreed within 0.05 eV on a centre and 1 point on a share nine times in ten, but another choice of orbitals often changes a share by 10 to 60% of itself, and typically moves a centre by 0.1 eV, or by 0.3 for an early metal's d and 0.7 for a metal's p."}, "notes": ["Our DFT code projects the states on free atoms' orbitals, made orthogonal by Löwdin's method, and our own script averages over energy, so counts and shares are approximate.", "A shell's centre is the mean energy of the middle 80% of its filled states, over all its element's atoms, and its marks are the means around their 10% and 90% points. Its count includes its share of the bonds, so a formally empty shell has one too.", "Energies are from the Fermi level, and states are counted down to −12 eV, or −17 for La 5d, Zr 4d and S 3p. A shell may have gaps between its marks, so its centre is a mean and needn't be a level. Weight in a distant band can pull a mark far out, and the centre too.", "Densities of states are of both spins, and are converged to about 5%, except beside narrow peaks and in dips. Those at the Fermi level are averaged over about 0.1 eV, so beside a steep edge they take in its tail.", "The rest of the states lies in shells that aren't named, such as most elements' outer s, or in no orbital, as between the atoms. Most metals' empty p shells aren't projected on, so their neighbours' counts and shares take in part of that weight.", "The d shell of La is wide enough to take in part of the neighbours' states, so its weight in the filled states and at the Fermi level can be too high.", "The f shell of La is empty in the free atom, so its count is mixed in from other states, and its weight in the filled states and at the Fermi level depends much on the projection."], "caution": "The crystal's structure or ground state is in some doubt; see the notes after the results.", "values": {"filled_shells": {"La 5d": {"electrons_per_atom": 1.8, "centre_eV": null, "lower_mark_eV": null, "upper_mark_eV": -1.7}, "La 4f": {"electrons_per_atom": 0.2, "centre_eV": -2.71, "lower_mark_eV": -4.6, "upper_mark_eV": -0.8}, "Pd 4d": {"electrons_per_atom": 9.1, "centre_eV": -3.03, "lower_mark_eV": -5.3, "upper_mark_eV": -1.0}, "Zr 4d": {"electrons_per_atom": 2.8, "centre_eV": null, "lower_mark_eV": null, "upper_mark_eV": -1.0}, "S 3p": {"electrons_per_atom": 4.6, "centre_eV": -3.86, "lower_mark_eV": -5.6, "upper_mark_eV": -1.8}}, "states_at_the_fermi_level_per_eV_per_atom": 0.058, "mean_states_per_eV_per_atom_in_ranges_from_the_fermi_level": {"−1.5 to 0 eV": 0.38, "−0.3 to 0 eV": 0.088, "0 to 0.3 eV": 0.075, "0 to 1.5 eV": 0.35}, "shares_at_the_fermi_level_percent": {"S 3p": 31, "Pd 4d": 28, "Zr 4d": 23, "La 5d": 7, "La 4f": 5, "the rest": 5}, "states_at_the_fermi_level_per_eV_per_atom_of_its_element": {"La 5d": 0.02, "La 4f": 0.014, "Pd 4d": 0.15, "Zr 4d": 0.12, "S 3p": 0.033}}, "structure": {"cell": {"a": 3.912, "b": 16.818, "c": 11.82}, "sites": [["La", "4a", 0, 0.1119, 0], ["La", "4a", 0, 0.1231, 0.3749], ["Pd", "4a", 0, 0.428, 0.2531], ["Zr", "4a", 0, 0.1871, 0.6805], ["S", "4a", 0, 0.0443, 0.6354], ["S", "4a", 0, 0.2912, 0.0282], ["S", "4a", 0, 0.2993, 0.3331], ["S", "4a", 0, 0.349, 0.6839], ["S", "4a", 0, 0.4959, 0.9239]], "relaxed_in": "r²SCAN", "starting_structure": "a calculated one from the Alexandria database"}, "ground_state": {"method": "r²SCAN", "program": "our DFT code", "energy_above_hull_meV_per_atom": 72, "magnetic_order": "none"}, "notes_on_the_results": {"notes": ["Part of La 5d lies far down, among the s bands, which pull its lower mark down to −12.3 eV, and can pull its centre too, which comes out at −4.68 eV, so neither is given as a value.", "Part of Zr 4d lies far down, among the s bands, which pull its lower mark down to −9.5 eV, and can pull its centre too, which comes out at −3.80 eV, so neither is given as a value.", "Within 1.5 eV of the Fermi level the density of states, per eV and atom and averaged over about 0.1 eV, is highest (0.81) at +1.20 eV. Within 1.5 eV of the Fermi level it is lowest (0.046) at +0.05 eV.", "The remaining notes are on the crystal's structure and ground state.", "The ground state's bands, in r²SCAN, touch or overlap only slightly, and that functional can close a real gap."]}, "run_times": {"this_property": ["Our DFT code, r²SCAN single point with density of states (18 atoms, 243 k-points, 1,734-point k-mesh for the density of states): 2.5 min on 16 vCPUs (AMD EPYC)."]}}